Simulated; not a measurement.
{"formula": "Sr3Cu2Sc2O5S2", "space_group": "I4/mmm", "property": "band gap", "method": {"name": "HSE06, without phonons or spin–orbit coupling, but for the values that name the coupling", "program": "dft", "known_error": "In our tests on 80 compounds of Cu or Ag, HSE06 missed the measured gap by 0.35 eV on average, and was usually too narrow."}, "structure": {"cell": {"a": 4.068, "c": 25.937}, "sites": [["Sr", "2a", 0, 0, 0], ["Sr", "4e", 0, 0, 0.1445], ["Cu", "4d", 0, 0.5, 0.25], ["Sc", "4e", 0, 0, 0.4237], ["O", "2b", 0, 0, 0.5], ["O", "8g", 0, 0.5, 0.0864], ["S", "4e", 0, 0, 0.3009]], "relaxed_in": "r²SCAN", "starting_structure": "a measured one from the Crystallography Open Database"}, "values": {"band_gap_eV": 3.1, "gap_type": "direct", "valence_top_at": "Γ", "conduction_bottom_at": "Γ", "least_direct_gap_eV": 3.1, "band_gap_with_spin_orbit_eV": 3.08}, "measured": ["The measured optical gap is 3.1 eV, at an unstated temperature, taken here to be of the form with space group I4/mmm (quoted by Woods-Robinson et al., arXiv:1910.08153, 2019).", "A measured optical gap includes the effect of vibrations, which usually narrow it, by as much as 1 eV in the widest gaps. The exciton's binding lowers it too, and only some calculations include that. It can lie above a calculated one where the gap is indirect or forbidden, or where it is read from a Tauc plot, which depends on the kind of transition that is assumed.", "Measured: band gap 3.3 eV (polycrystal, 295 K, diffuse reflectance).", "Measured: band gap 3.11 eV (powder, diffuse reflectance).", "Measured: optical gap 3.1 eV (polycrystal, direct, bulk sample)."], "ground_state": {"method": "r²SCAN", "program": "dft", "energy_above_hull_meV_per_atom": 46, "band_gap_eV": 2.26, "magnetic_order": "none"}, "notes_on_the_results": {"notes": ["The gap with spin–orbit coupling is HSE06's, less the 0.02 eV that the coupling takes from the gap in r²SCAN on this structure."]}, "run_times": {"this_property": ["HSE06 single point (14 atoms, 49 k-points): 18 s on 16 vCPUs (AMD EPYC).", "r²SCAN+SOC single point with band energies (14 atoms, 49 k-points, with a search for the band edges): 91 s on 16 vCPUs (Intel Xeon).", "Together these used 29 vCPU-minutes.", "Of these, the runs added for a study of the band edges with spin–orbit coupling used 24 vCPU-minutes."]}}